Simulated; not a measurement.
{"formula": "SrAu2Br8", "space_group": "I422", "property": "effective masses", "method": {"name": "r²SCAN+rVV10 without spin–orbit coupling or phonons, as the bare bands' conductivity masses, averaged over each edge's carriers at 300 K", "program": "The DFT code and BoltzTraP2 26.3.1", "known_error": "We have no test on the edges of a gap that may lie between d levels, whose masses depend strongly on the functional."}, "notes": ["A carrier's mass is the harmonic mean over directions.", "The distance to the next band is the least at one k-point, among the states within 0.1 eV of the edge.", "Spin–orbit coupling on its heavy atoms can change the masses markedly.", "Coordinates of k are in the reciprocal axes of the conventional cell."], "caution": "Some of these results are doubtful; see the notes after them.", "values": {"electron_mass_mₑ": 0.56, "electron_masses_by_direction_mₑ": {"in the ab plane": 0.77, "along c": 0.36}, "electron_density_of_states_mass_mₑ": 1.2, "effective_density_of_conduction_states_at_300_K_per_cm3": 3.3e+19, "conduction_bottom_at": "zone-boundary point k = (0.5, 0.5, 0)", "distance_to_the_next_conduction_band_eV": 0.7, "hole_mass_mₑ": 2.6, "hole_masses_by_direction_mₑ": {"in the ab plane": 3.6, "along c": 1.7}, "hole_density_of_states_mass_mₑ": 5.6, "effective_density_of_valence_states_at_300_K_per_cm3": 3.3e+20, "valence_top_at": "near k = (0.17, 0.17, 1)", "distance_to_the_next_valence_band_eV": 0.0}, "structure": {"cell": {"a": 7.276, "c": 12.896}, "sites": [["Sr", "2a", 0, 0, 0], ["Au", "4d", 0, 0.5, 0.25], ["Br", "16k", 0.1645, 0.3195, 0.6184]], "relaxed_in": "r²SCAN+rVV10", "starting_structure": "a calculated one from the Alexandria database"}, "ground_state": {"method": "r²SCAN+rVV10", "program": "dft", "energy_above_hull_meV_per_atom": 17, "magnetic_order": "none"}, "notes_on_the_results": {"notes": ["The gap of these bands, 0.87 eV, is well under HSE06's with spin–orbit coupling, 1.48, so their edges may be other states than the real ones, or have other shapes.", "The remaining notes are on the crystal's structure and ground state.", "In our tests on compounds of Rh, Ir, Pd, Pt or Au with oxygen or a halogen, so narrow a gap in r²SCAN+rVV10 was typically 45 to 65% narrower than HSE06's, which may itself be too wide."]}, "run_times": {"this_property": ["r²SCAN+rVV10 single point with band energies, 2 runs (11 atoms, 75 k-points): 16 s (bands at 1 k-point) and 29 s (bands at 22 k-points) on 4 vCPUs (Intel Xeon).", "r²SCAN+rVV10 single point with band energies, 5 runs (11 atoms, 75 k-points): from 13 s (bands at 127 k-points) to 37 s (bands at 320 k-points) on 16 vCPUs, summing to 2.3 min.", "BoltzTraP2, band interpolation and Boltzmann transport (11 atoms, 6 bands, 492 irreducible k-points): 9 s on 4 vCPUs (AMD EPYC).", "Together these used 40 vCPU-minutes."]}}